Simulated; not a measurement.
{"formula": "Ba3Pd2Zn3", "space_group": "Cmcm", "property": "orbital make-up of the electronic states", "method": {"name": "r²SCAN, with Löwdin's projections of the states", "program": "our DFT code", "known_error": "In our tests on 61 crystals, our DFT code and VASP agreed within 0.05 eV on a centre and 1 point on a share nine times in ten, but another choice of orbitals often changes a share by 10 to 60% of itself, and typically moves a centre by 0.1 eV, or by 0.3 for an early metal's d and 0.7 for a metal's p."}, "notes": ["Our DFT code projects the states on free atoms' orbitals, made orthogonal by Löwdin's method, and our own script averages over energy, so counts and shares are approximate.", "A shell's centre is the mean energy of the middle 80% of its filled states, over all its element's atoms, and its marks are the means around their 10% and 90% points. Its count includes its share of the bonds, so a formally empty shell has one too.", "In our tests against measurement (in arXiv:1505.05245 and arXiv:2007.11150), r²SCAN put the d states of Zn and Cd 1.6 to 3.2 eV too high.", "Energies are from the Fermi level, and states are counted down to −12 eV, or −17 for Ba 5p and Zn 3d. A shell may have gaps between its marks, so its centre is a mean and needn't be a level. Weight in a distant band can pull a mark far out, and the centre too.", "Densities of states are of both spins, and are converged to about 5%, except beside narrow peaks and in dips. Those at the Fermi level are averaged over about 0.1 eV, so beside a steep edge they take in its tail.", "The rest of the states lies in shells that aren't named, such as most elements' outer s, or in no orbital, as between the atoms. Most metals' empty p shells aren't projected on, so their neighbours' counts and shares take in part of that weight.", "The empty d shell of Ba is projected on for the shares, and not for the counts.", "The d shell of Ba is wide enough to take in part of the neighbours' states, so its weight at the Fermi level can be too high.", "These states are calculated without spin–orbit coupling, which would split Ba 5p."], "values": {"filled_shells": {"Ba 5p": {"electrons_per_atom": 6.0, "centre_eV": -14.15, "lower_mark_eV": -14.5, "upper_mark_eV": -13.9}, "Pd 4d": {"electrons_per_atom": 9.7, "centre_eV": -2.96, "lower_mark_eV": -3.9, "upper_mark_eV": -2.3}, "Zn 3d": {"electrons_per_atom": 10.0, "centre_eV": -7.36, "lower_mark_eV": -7.5, "upper_mark_eV": -7.2}}, "states_at_the_fermi_level_per_eV_per_atom": 0.56, "mean_states_per_eV_per_atom_in_ranges_from_the_fermi_level": {"−1.5 to 0 eV": 0.4, "−0.3 to 0 eV": 0.51, "0 to 0.3 eV": 0.64, "0 to 1.5 eV": 0.81}, "shares_at_the_fermi_level_percent": {"Ba 5d": 58, "Pd 4d": 5, "the rest": 37}, "states_at_the_fermi_level_per_eV_per_atom_of_its_element": {"Ba 5d": 0.85, "Pd 4d": 0.1, "Zn 3d": 0.006}}, "structure": {"cell": {"a": 4.453, "b": 11.946, "c": 16.611}, "sites": [["Ba", "4c", 0, 0.1458, 0.25], ["Ba", "8f", 0, 0.4388, 0.1022], ["Pd", "8f", 0, 0.269, 0.6091], ["Zn", "4c", 0, 0.8427, 0.25], ["Zn", "8f", 0, 0.1764, 0.0357]], "relaxed_in": "r²SCAN", "starting_structure": "a calculated one from the Alexandria database"}, "ground_state": {"method": "r²SCAN", "program": "our DFT code", "energy_above_hull_meV_per_atom": 22, "magnetic_order": "none"}, "notes_on_the_results": {"notes": ["Within 1.5 eV of the Fermi level the density of states, per eV and atom and averaged over about 0.1 eV, is highest (1.16) at the upper end of that range. Within 1.5 eV of the Fermi level it is lowest (0.25) at −1.40 eV."]}, "run_times": {"this_property": ["Our DFT code, r²SCAN single point with density of states, 2 runs (16 atoms, 243 k-points, 1,024-point k-mesh for the density of states): 72 s to 1.7 min each on 16 vCPUs (AMD EPYC).", "Of these, the runs added for the analysis of the shells (methods run: r²SCAN) used 19 vCPU-minutes.", "Of these, the runs added for the analysis of the Fermi level (methods run: r²SCAN) used 27 vCPU-minutes.", "A calculation may also rest on runs that weren't added for it."]}}